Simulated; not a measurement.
{"formula": "C7H16B9N", "space_group": "Cc", "property": "spin–orbit splittings at the band edges", "method": {"name": "r²SCAN with spin–orbit coupling", "program": "dft", "known_error": "In our tests on 11 semiconductors with no atom heavier than tellurium, r²SCAN's split-off energies were typically 5% under the measured ones (in Carrier and Wei, arXiv:cond-mat/0403409), while its gaps are usually too narrow, and its spin splittings have had only one test against measurement (Sakano et al., arXiv:1205.3005)."}, "notes": ["The bands, and so the gap, were made self-consistent with spin–orbit coupling, with no atom moved.", "The remaining notes are on the crystal's structure and ground state.", "In a crystal of molecules, the gap in r²SCAN+rVV10 was typically 35 to 45% narrower than by G₀W₀ in our tests."], "values": {"r²SCAN_gap_without_the_coupling_eV": 2.72, "r²SCAN_gap_with_the_coupling_eV": 2.72, "valence_top_at": "Γ", "conduction_bottom_at": "Γ", "valence_spin_splitting_meV": 0, "valence_spin_splitting_coefficient_α_eV_Å": "under 0.05", "conduction_spin_splitting_meV": 0, "conduction_spin_splitting_coefficient_α_eV_Å": "under 0.05"}, "structure": {"cell": {"a": 7.352, "b": 18.567, "c": 8.427, "beta": 99.06}, "sites": [["C", "4a", 0, 0.0215, 0], ["C", "4a", 0.0014, 0.2499, 0.9574], ["C", "4a", 0.009, 0.171, 0.9676], ["C", "4a", 0.1072, 0.2857, 0.8323], ["C", "4a", 0.1395, 0.0544, 0.9316], ["C", "4a", 0.1441, 0.1284, 0.9157], ["C", "4a", 0.3674, 0.4356, 0.5488], ["H", "4a", 0.0068, 0.274, 0.2516], ["H", "4a", -0.0053, 0.0362, 0.5153], ["H", "4a", 0.0312, 0.4835, 0.8878], ["H", "4a", 0.0307, 0.3726, 0.614], ["H", "4a", 0.1765, 0.2484, 0.7633], ["H", "4a", 0.1835, 0.0916, 0.2882], ["H", "4a", 0.1802, 0.2312, 0.5092], ["H", "4a", 0.2341, 0.4099, 0.1941], ["H", "4a", 0.2468, 0.0219, 0.8929], ["H", "4a", 0.255, 0.1535, 0.8659], ["H", "4a", 0.253, 0.4553, 0.6028], ["H", "4a", 0.2726, 0.3339, 0.5659], ["H", "4a", 0.2824, 0.1912, 0.3091], ["H", "4a", 0.3363, 0.2545, 0.0818], ["H", "4a", 0.3175, 0.0824, 0.6351], ["H", "4a", 0.3657, 0.3773, 0.8671], ["B", "4a", 0.019, 0.3581, 0.7505], ["B", "4a", 0.0138, 0.3026, 0.1264], ["B", "4a", 0.0289, 0.4199, 0.908], ["B", "4a", 0.1441, 0.3776, 0.0871], ["B", "4a", 0.2088, 0.291, 0.0299], ["B", "4a", 0.2177, 0.3635, 0.8986], ["B", "4a", 0.3173, 0.125, 0.3418], ["B", "4a", 0.3144, 0.2036, 0.4728], ["B", "4a", 0.3967, 0.1186, 0.5514], ["N", "4a", 0.3755, 0.3637, 0.5307]], "relaxed_in": "r²SCAN+rVV10", "starting_structure": "a measured one from the Crystallography Open Database"}, "ground_state": {"method": "r²SCAN+rVV10", "program": "dft", "energy_above_hull_meV_per_atom": 208, "magnetic_order": "none"}, "notes_on_the_results": {"notes": ["Without the coupling, neither edge is a threefold level that lies clear of the other bands, so no split-off energy is given.", "Spins at the valence edge: the band's two branches lie within 1 meV of each other. Near Γ they have no splitting that is linear in k, or one with a coefficient under 0.05 eV Å.", "Spins at the conduction edge: the band's two branches lie within 1 meV of each other. Near Γ they have no splitting that is linear in k, or one with a coefficient under 0.05 eV Å.", "The remaining notes are on the crystal's structure and ground state.", "Its volume ends 6% smaller than in the measured structure from which it began. The calculation leaves out thermal and zero-point expansion."]}, "run_times": {"this_property": ["r²SCAN single point, 2 runs (66 atoms): 9 s (20 k-points) and 33 s (81 k-points) on 16 vCPUs.", "r²SCAN single point with band energies, 2 runs (66 atoms, 20 k-points): 13 s (bands at 13 k-points) and 58 s (bands at 64 k-points) on 16 vCPUs.", "r²SCAN+SOC single point with band energies (66 atoms, 20 k-points, with a search for the band edges over many further k-points): 1.7 min on 16 vCPUs (Intel Xeon).", "Together these used 57 vCPU-minutes."]}}